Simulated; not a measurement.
{"formula": "C11H12Cl2N6O", "space_group": "P-1", "property": "band gap", "method": {"name": "HSE06, without phonons or spin–orbit coupling, but for the values that name the coupling", "program": "dft", "known_error": ""}, "notes": ["HSE06's band edges were sought on its k-mesh, at points where the ground state's bands lie at or near their edges, and where its own levels pointed to a narrower gap. So a place that symmetry doesn't fix is usually taken from those bands, and is only rough.", "Coordinates of k are in the reciprocal axes of the conventional cell."], "values": {"band_gap_eV": 3.96, "gap_type": "indirect", "valence_top_at": "near k = (0.39, 0.37, −0.31)", "conduction_bottom_at": "Γ", "least_direct_gap_eV": 4.04, "least_direct_gap_at": "zone-boundary point k = (0, 0, 0.5)", "band_gap_with_spin_orbit_eV": 3.96}, "structure": {"cell": {"a": 7.394, "b": 9.506, "c": 10.456, "alpha": 107.38, "beta": 107.88, "gamma": 101.37}, "sites": [["C", "2i", 0.0946, 0.2388, 0.0714], ["C", "2i", 0.1639, 0.4132, 0.1251], ["C", "2i", 0.1692, 0.3442, 0.5466], ["C", "2i", 0.1926, 0.9516, 0.4544], ["C", "2i", 0.1925, 0.8227, 0.3481], ["C", "2i", 0.2701, 0.2363, 0.5775], ["C", "2i", 0.2742, 0.1016, 0.4639], ["C", "2i", 0.2882, 0.4789, 0.7918], ["C", "2i", 0.278, 0.8414, 0.251], ["C", "2i", 0.3674, 0.1199, 0.369], ["C", "2i", 0.3701, -0.01, 0.2638], ["H", "2i", 0.0232, 0.6017, 0.6044], ["H", "2i", 0.0469, 0.2406, 0.3212], ["H", "2i", 0.0322, 0.4521, 0.1026], ["H", "2i", 0.109, 0.0424, 0.9345], ["H", "2i", 0.1313, 0.9387, 0.5336], ["H", "2i", 0.128, 0.7069, 0.3418], ["H", "2i", 0.2344, 0.2185, 0.9298], ["H", "2i", 0.2456, 0.4611, 0.2431], ["H", "2i", 0.2593, 0.4563, 0.0748], ["H", "2i", 0.291, 0.7002, 0.8867], ["H", "2i", 0.2796, 0.7423, 0.1676], ["H", "2i", 0.4344, 0.627, 1.0028], ["O", "2i", 0.0156, 0.8287, 0.8806], ["N", "2i", 0.0532, 0.3223, 0.4125], ["N", "2i", 0.1541, 0.1613, 0.9722], ["N", "2i", 0.1836, 0.4672, 0.6575], ["N", "2i", 0.3253, 0.6087, 0.9058], ["N", "2i", 0.3458, 0.2462, 0.7124], ["N", "2i", 0.3554, 0.3656, 0.8234], ["Cl", "2i", 0.5022, 0.9888, 0.8457], ["Cl", "2i", 0.4959, 0.304, 0.3916]], "relaxed_in": "r²SCAN+rVV10", "starting_structure": "a measured one from the Crystallography Open Database"}, "ground_state": {"method": "r²SCAN+rVV10", "program": "dft", "energy_above_hull_meV_per_atom": 250, "band_gap_eV": 3.11, "magnetic_order": "none"}, "notes_on_the_results": {"notes": ["Spin–orbit coupling doesn't change the gap in r²SCAN on this structure, and so is taken not to change HSE06's.", "The remaining notes are on the crystal's structure and ground state.", "Its volume ends 7% smaller than in the measured structure from which it began. The calculation leaves out thermal and zero-point expansion."]}, "run_times": {"this_property": ["HSE06 single point with band energies (64 atoms, 12 k-points, bands at 8 k-points): 69 s on 32 vCPUs (Intel Xeon).", "r²SCAN single point, 2 runs (64 atoms): 14 s (18 k-points) and 33 s (80 k-points) on 16 vCPUs (Intel Xeon).", "r²SCAN single point with band energies, 3 runs (64 atoms, 18 k-points): from 12 s (bands at 15 k-points) to 28 s (bands at 37 k-points) on 16 vCPUs, summing to 66 s.", "r²SCAN+SOC single point with band energies (64 atoms, 18 k-points, with a search for the band edges over many further k-points): 41 s on 16 vCPUs (Intel Xeon).", "Together these used 78 vCPU-minutes.", "Of these, the runs added for a study of the band edges with spin–orbit coupling (methods run: r²SCAN, r²SCAN+SOC) used 41 vCPU-minutes.", "A calculation may also rest on runs that weren't added for it."]}}